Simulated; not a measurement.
{"formula": "Co2Zn", "space_group": "I4/mmm", "property": "magnetic ground state among collinear orders", "method": {"name": "r²SCAN", "program": "dft", "known_error": "On metals of V to Ni other than oxides and halides in our tests, it told rightly whether a magnet has a net moment or is an antiferromagnet in 82 of 96, made strong magnets' net moments 14% too large on average, and gave moments to 13 of 22 that have no magnetic order. Its competing phases and elements may have used any of our builds. Put on one zero, their energies agreed within 0.13 meV per atom in nine of ten, but about one magnetic run in fifty ended in another state."}, "notes": ["The moments are spins alone, and a site's is that within a sphere whose radius is about 0.4 of its atom's shortest bond.", "Moments that are too large can reverse the polarisation's sign, as they do in iron.", "r²SCAN puts the magnetic metals Cr, Fe and Co too low in energy beside many of their compounds, so one that has been made can seem unstable, most of all where that element is among its competing phases.", "In our tests r²SCAN made most magnetic metals' net moments too large, a few by over half. A weak moment can be several times too large, and even a large one may not be real."], "caution": "Some of these results are doubtful; see the notes after them.", "structure": {"cell": {"a": 2.857, "c": 8.615}, "sites": [["Co", "4e", 0, 0, 0.3201], ["Zn", "2a", 0, 0, 0]], "relaxed_in": "r²SCAN", "starting_structure": "a calculated one from the Alexandria database"}, "values": {"magnetic_order": "ferromagnetic", "kind_of_order_is_decided_in_this_method": true, "net_moment_μB_per_formula_unit": 3.57, "magnetisation_T": 1.18, "site_moments_μB": {"Co": 1.91, "Zn": -0.05}, "spin_polarisation_at_fermi_level_percent": -66, "list_of_orders": [{"order": "parallel spins", "energy_meV_per_magnetic_atom": 0}, {"order": "spins opposed in none of the Co–Co pairs at 2.35 Å, none at 2.78 Å and all at 3.24 Å", "energy_meV_per_magnetic_atom": 3.7}, {"order": "spins opposed in half of the Co–Co pairs at 2.35 Å, all at 2.78 Å and none at 3.24 Å", "energy_meV_per_magnetic_atom": 221}, {"order": "spins opposed in half of the Co–Co pairs at 2.35 Å, half at 2.78 Å and none at 3.24 Å", "energy_meV_per_magnetic_atom": 227}, {"order": "spins opposed in all of the Co–Co pairs at 2.35 Å, none at 2.78 Å and none at 3.24 Å (1.5 μB on Co)", "energy_meV_per_magnetic_atom": 311}]}, "ground_state": {"method": "r²SCAN", "program": "dft", "energy_above_hull_meV_per_atom": 58}, "notes_on_the_results": {"notes": ["By their coarse meshes of k-points, the list's energies can be several meV off.", "The polarisation is averaged over about 0.1 eV, and is negative since it favours the minority spin.", "The crystal's relaxation moved far from the starting structure.", "The crystal's relaxation began in space group Immm with 3 atoms in the primitive cell, and ended within 0.03 Å of the higher symmetry of space group I4/mmm.", "Another structure of this formula, one from Alexandria in space group I4/mmm too, with much the same sites but 2% smaller in volume, lies 8 meV per atom below the crystal.", "This is the lowest state found from 24 collinear starts. The list's distances and energies, per Co, are from rougher runs with fewer k-points, on one structure from earlier in the search, far from the final one. With the two compared states relaxed and with the full k-points, the best other state lies 5.2 meV per Co higher. The list leaves out further states, from +281 up."]}}